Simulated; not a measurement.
{"formula": "PtSnSb", "space_group": "P2/m", "property": "optical response and colour of a metal", "method": {"name": "r²SCAN", "program": "dft", "known_error": "In our tests on 21 metals, its reflectance near 633 nm missed the measured one by 4 percentage points in the median, but by 19 to 28 in copper, TiN and AuAl₂, and in an earlier test by 38 in VN."}, "notes": ["The spectrum is that of independent particles, without local fields or spin–orbit coupling. The free electrons' damping isn't calculated, but taken as 0.1 eV. The transitions between bands are smeared by 0.1 eV, and their lifetimes, which would smooth peaks and dips, are left out.", "A reflectance is a flat surface's at normal incidence, and the colour is that of its mirror reflection in daylight. They and ε are means over polarisations. The film is free-standing and has that mean ε, and the sunlight is AM1.5G. The sphere is far smaller than the wavelength, and a value for a range is a mean over photon energy. The dip is the lowest clear local minimum from 390 to 750 nm, and its place is only rough.", "The lowest plasmon is taken as the first energy at which ε₁ rises through zero with an ε₂ under 2, or under 5 if that zero is sharp. The strongest peak of energy loss can lie far higher. Over 8 eV ε₁ often grazes zero, so the plasmon can be many eV wide, and another zero could have counted. Its energy hasn't been tested against measurement."], "structure": {"cell": {"a": 5.43, "b": 3.938, "c": 6.654, "beta": 91.63}, "sites": [["Pt", "1a", 0, 0, 0], ["Pt", "1h", 0.5, 0.5, 0.5], ["Sn", "2m", 0.2091, 0, 0.6381], ["Sb", "2n", 0.2947, 0.5, 0.1335]], "relaxed_in": "r²SCAN", "starting_structure": "a calculated one from the Materials Project"}, "values": {"unscreened_plasma_energy_of_free_electrons_eV": 4.88, "least_unscreened_plasma_energy_over_polarisations_eV": 4.28, "polarisation_of_plasmon_and_onset": "in the direction in which the crystal conducts best", "lowest_plasmon_eV": 15.96, "interband_onset_eV": null, "reflectance_percent": {"450 nm": 55, "550 nm": 52, "633 nm": 49, "650 nm": 49}, "permittivity_at_633_nm": {"ε1": 5.8, "ε2": 19}, "dip_in_reflectance": {"wavelength_nm": 630, "reflectance_percent": 49}, "interband_ε2": {"0.5 eV": 47, "0.75 eV": 28, "1 eV": 24, "1.25 eV": 22, "1.5 eV": 20, "2 eV": 19, "3 eV": 19, "5 eV": 7.5}, "colour_CIELAB": {"L*": 77, "a*": -2, "b*": -3, "C*": 4}, "sunlight_absorbed_by_an_opaque_piece_percent": 43, "daylight_through_a_10_nm_film_percent": 20, "width_of_hyperbolic_range_eV": 0.0, "absorption_of_a_small_sphere_in_water_um2_per_um3": {"400 to 700 nm": 12, "700 to 1350 nm": 6.1}, "mean_interband_ε2_from_800_to_2500_nm": 26}, "ground_state": {"method": "r²SCAN", "program": "dft", "energy_above_hull_meV_per_atom": 22, "magnetic_order": "none"}, "notes_on_the_results": {"notes": ["The free electrons' plasma energy is 4.88 eV (5.5 along b, 4.8 at 9° from a and 4.3 nearly perpendicular to the ab plane). The plasmon is given for light polarised in the direction in which the crystal conducts best. That polarisation's ε₁ first rises through zero at 1.82 eV, but with an ε₂ of 17 that is too damped to count as a plasmon. The lowest zero that is sharp, or has little loss, is the plasmon at 15.96 eV.", "Up to 8 eV, the mean ε₂ of the transitions between bands has a local peak of 24 at 2.4 eV. For light polarised in the direction in which the crystal conducts best, the ε₂ of the transitions between bands is already over 1 at 0.3 eV, the lowest energy that is looked at, so no onset is given. A clear window, in which it stays under 1 just above the plasmon, is looked for only where the plasmon lies under 5 eV.", "At 633 nm, depending on the polarisation, the reflectance runs from 46 to 51%, a contrast of 4 points by the unrounded values.", "The absorption of a small sphere of it in water has no strong, clear peak between 0.5 and 5 eV, but rises to 73 μm² per μm³ by 5 eV. The sphere's plasmon needs ε₁ near −3.5 and a small ε₂.", "From 0.89 eV to 1.82 eV, ε₁ is negative for one polarisation and positive for another, and that is the widest of several such stretches. But to count as hyperbolic it has to be larger in size than ε₂ in both, and no such range is 0.05 eV wide. Within that stretch it comes nearest at 1.30 eV, where ε is −7.4 + 20i along b and 7.8 + 22i at 14° from c.", "The remaining notes are on the crystal's structure and ground state.", "The crystal lies 22 meV per atom above another structure of this formula, one from Alexandria in space group P2_1/c."]}, "run_times": {"this_property": ["r²SCAN single point with independent-particle optics (6 atoms, 420 k-points, 210-point k-mesh for the optics, 100 bands, k·p interpolation between the k-points): 2.2 min on 4 vCPUs (Intel Xeon)."]}}